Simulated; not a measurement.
{"material": "amorphous As₁₉Se₈₁", "family": "infrared chalcogenide glasses", "design": {"base": "Se", "second": "As", "second_percent": 19, "third": null, "third_percent": 0, "fourth": null, "fourth_percent": 0}, "nominal_atomic_percent": {"As": 19.0, "Se": 81.0}, "method": "One cell of this glass, which learned potentials quenched from the melt and DFT then relaxed. One cell's values scatter about the glass's. The melts were cooled under a load, which was chosen to bring six trial glasses near their measured densities. So fast a quench leaves more disorder than a real glass has, and the composition may really crystallise or unmix. VASP then calculated the cells in r²SCAN+rVV10 at one k-point, without spin. A cell counts as relaxed if no force is over 0.15 eV/Å. A learned potential proposes how the ions follow a strain or a field, and directions in which it slides are pinned. That can leave one cell's modulus a fifth too high. The moduli are Voigt's averages, an upper bound. Neighbours are counted within 0.4 Å of the sum of their covalent radii but not across four-membered rings, and their means are over the atoms. The mean bond length averages each kind of bond's median. The formation energy is from the elements' crystals and molecules, whose runs had their own cutoff and k-meshes, with no correction. The electrons' responses are plain r²SCAN's. The spectrum is of independent electrons on a finer mesh, with the empty bands raised by HSE06's shift. Tauc's line is fitted where α is 100,000 to 400,000 per cm. The index is at 1550 nm, from that spectrum alone. The index leaves out the defects' absorption, below the Tauc gap or under 0.25 eV in r²SCAN. A nearly gapless cell's index can be a fifth from the others'.", "check_against_measurements": {"summary": "Against measurements on chalcogenide films and glasses, this method's mean error, and its root-mean-square error in a change, were: density 3% low and 4% (32 cases, and 1 with no value); Young's modulus 14% low and 20% (32 cases); index 7% high and 11% (18 cases); dielectric constant κ 4% high and 24% (8 cases, and 2 with no value); Tauc gap 22% low and 29% (27 cases). Over amorphous materials of all sorts, they were 1% high and 2% for 50 bond lengths, and 1% high and 13% for 53 coordination numbers. Between like materials the Tauc gap did no better than predicting no change. There were too few cases to judge dielectric constant κ. No formation energy or thermal conductivity was compared.", "properties": {"density": {"bar": "met", "least_change_taken_as_resolved": "10%"}, "Young's modulus": {"bar": "missed, with an error in a change of 20%, against a bar of 13% and 44% for predicting no change", "least_change_taken_as_resolved": "22%"}, "refractive index": {"bar": "missed, with an error in a change of 11%, against a bar of 3.5% and 22% for predicting no change", "least_change_taken_as_resolved": "13%"}, "mean bond length": {"bar": "missed, with an error in a change of 2.7% among films, against a bar of 2% and 22% for predicting no change", "least_change_taken_as_resolved": "4%"}, "mean coordination number": {"bar": "missed, with an error in a change of 13% (15% among films), against a bar of 10% and 69% for predicting no change", "least_change_taken_as_resolved": "17%"}}, "failed": {"Tauc gap, between like materials": "an error in a change of 29%, against a bar of 9% and 24% for predicting no change"}}, "atoms_in_the_cell": {"As": 18, "Se": 79}, "density_g_per_cm3": 4.337, "youngs_modulus_gpa": 12.849, "mean_coordination": 2.186, "mean_bond_length_angstrom": 2.392, "formation_energy_ev_per_atom": 0.026, "refractive_index": 2.719, "tauc_gap_ev": 1.487, "bulk_modulus_gpa": 11.824, "shear_modulus_gpa": 4.871, "hse06_gap_between_levels_at_gamma_ev": 1.905, "failures": ["It gave no response to a field. Its Born charges missed their sum rule by over 0.1 e an atom, as a stalled run's can, and it is left out."], "structure_from_the_learned_potential": {"cubic_cell_side_angstrom": 14.276, "positions_angstrom": {"As": [[4.634, 7.686, 10.033], [1.109, 0.509, 13.617], [7.895, 2.661, 13.553], [1.925, 6.579, 8.672], [3.353, 0.696, 5.147], [11.021, 1.416, 6.916], [7.942, 0.869, 5.122], [2.359, 12.397, 1.271], [11.89, 6.19, 5.912], [2.449, 2.781, 10.986], [9.756, 10.192, 2.126], [13.015, 9.482, 11.23], [1.254, 6.433, 0.898], [5.405, 5.845, 2.604], [10.025, 4.775, 8.62], [11.005, 5.088, 1.65], [11.192, 12.334, 4.123], [13.623, 0.284, 8.782]], "Se": [[13.182, 12.218, 9.268], [2.927, 8.558, 5.101], [4.89, 3.21, 0.875], [0.346, 5.1, 13.356], [2.078, 12.903, 4.93], [6.321, 13.331, 5.074], [6.542, 6.28, 10.535], [1.7, 4.264, 7.955], [3.81, 10.778, 12.517], [8.543, 7.305, 3.63], [6.473, 11.504, 1.71], [6.492, 6.709, 4.581], [0.77, 13.046, 2.989], [11.347, 0.923, 9.294], [10.579, 2.156, 3.693], [1.764, 0.466, 11.282], [8.897, 0.675, 2.895], [9.279, 10.914, 4.367], [6.172, 11.085, 12.312], [2.465, 3.416, 2.958], [13.308, 4.887, 4.427], [3.193, 0.285, 0.57], [5.769, 13.454, 2.792], [10.163, 7.412, 10.528], [9.52, 5.132, 3.563], [6.559, 4.699, 7.283], [3.765, 8.903, 1.41], [8.706, 3.766, 6.852], [12.344, 1.919, 12.281], [14.175, 8.361, 0.306], [9.699, 7.117, 8.236], [13.458, 7.89, 6.662], [1.887, 9.901, 9.501], [13.174, 0.396, 6.384], [12.019, 1.019, 0.11], [6.401, 3.652, 2.606], [4.421, 10.443, 5.377], [12.658, 1.089, 3.279], [11.356, 12.32, 12.568], [12.459, 7.17, 10.931], [2.858, 6.261, 10.862], [6.324, 9.571, 6.329], [13.177, 9.254, 4.747], [5.967, 4.038, 13.209], [4.094, 7.068, 7.731], [0.739, 8.953, 12.439], [6.106, 10.469, 8.554], [5.147, 0.302, 11.962], [3.315, 5.491, 3.818], [5.94, 4.24, 9.495], [7.014, 8.112, 0.13], [12.856, 6.307, 2.626], [3.074, 0.336, 7.511], [6.094, 14.136, 9.773], [2.054, 3.463, 13.318], [9.391, 12.222, 9.325], [11.946, 11.212, 2.096], [8.356, 6.294, 13.978], [7.237, 9.052, 12.162], [11.498, 10.031, 13.047], [10.548, 7.02, 0.306], [9.458, 13.871, 6.465], [8.596, 11.894, 0.81], [10.962, 3.824, 12.129], [6.996, 0.419, 13.38], [3.376, 7.042, 14.206], [0.656, 12.382, 13.859], [12.731, 11.384, 5.715], [8.859, 3.098, 11.388], [9.255, 12.717, 11.611], [0.484, 3.619, 9.855], [13.463, 2.346, 1.496], [12.241, 4.564, 7.651], [1.587, 2.332, 4.828], [2.033, 9.133, 2.999], [8.334, 10.12, 9.15], [5.118, 1.35, 8.314], [2.998, 11.743, 10.585], [0.67, 11.242, 8.034]]}}, "structure_relaxed_by_dft": {"cubic_cell_side_angstrom": 14.268, "positions_angstrom": {"As": [[4.619, 7.749, 10.102], [1.197, 0.71, 13.616], [8.083, 2.571, 13.561], [1.979, 6.622, 8.523], [3.301, 0.894, 5.176], [11.019, 1.364, 6.873], [7.916, 0.887, 5.11], [2.362, 12.485, 1.326], [11.973, 6.227, 5.945], [2.582, 2.815, 10.922], [9.869, 10.237, 2.195], [12.817, 9.448, 11.307], [1.129, 6.392, 0.888], [5.215, 5.857, 2.697], [10.234, 4.589, 8.663], [10.606, 5.087, 1.755], [11.354, 12.439, 4.199], [13.823, 0.256, 8.536]], "Se": [[13.31, 12.228, 9.087], [2.895, 8.638, 5.108], [5.122, 2.883, 1.113], [0.367, 4.911, 13.374], [2.03, 13.074, 5.084], [6.23, 13.419, 4.937], [6.498, 6.299, 10.666], [1.779, 4.258, 7.914], [3.758, 10.913, 12.627], [8.237, 7.5, 3.483], [6.537, 11.289, 1.801], [6.243, 6.977, 4.569], [0.816, 13.188, 3.084], [11.606, 0.93, 9.224], [10.565, 2.267, 3.72], [1.875, 0.507, 11.267], [8.92, 0.746, 2.9], [9.32, 11.157, 4.352], [6.106, 11.193, 12.344], [2.344, 3.467, 2.986], [13.022, 4.677, 4.411], [3.244, 0.355, 0.588], [5.81, 13.37, 2.634], [10.019, 7.175, 10.716], [9.381, 5.438, 3.825], [6.677, 4.75, 7.373], [3.681, 8.855, 1.392], [8.715, 3.582, 7.024], [12.374, 1.856, 12.13], [14.02, 8.369, 0.4], [9.777, 6.911, 8.381], [13.8, 7.794, 6.269], [1.812, 9.771, 9.64], [13.099, 0.334, 6.199], [11.962, 0.882, 14.189], [6.396, 3.763, 2.875], [4.367, 10.569, 5.349], [12.633, 1.207, 3.214], [11.166, 12.315, 12.405], [12.315, 7.099, 11.186], [2.746, 6.348, 10.783], [6.395, 9.872, 6.166], [13.078, 9.179, 4.499], [6.014, 3.77, 13.382], [4.217, 7.178, 7.774], [0.572, 9.062, 12.574], [6.099, 10.498, 8.485], [5.4, 0.279, 11.844], [3.137, 5.499, 3.956], [5.944, 4.293, 9.565], [6.797, 8.151, 0.21], [12.779, 5.971, 2.475], [3.266, 0.667, 7.598], [6.092, 13.87, 9.644], [2.35, 3.594, 13.274], [9.702, 11.444, 9.101], [11.996, 11.348, 2.086], [8.189, 6.377, 13.941], [7.119, 9.105, 12.259], [11.2, 10.048, 13.012], [10.318, 7.082, 0.468], [9.414, 13.841, 6.484], [8.579, 11.763, 0.769], [11.094, 3.835, 12.178], [7.302, 0.298, 13.208], [3.294, 6.948, 14.236], [0.569, 12.626, 14.005], [12.776, 11.218, 5.72], [8.959, 3.242, 11.409], [9.262, 12.661, 11.063], [0.607, 3.681, 9.847], [13.29, 2.312, 1.286], [12.413, 4.521, 7.604], [1.431, 2.382, 4.826], [1.965, 9.134, 2.999], [8.129, 9.694, 9.262], [5.522, 1.289, 8.14], [2.881, 11.689, 10.641], [0.816, 11.088, 7.995]]}}, "run_times": ["melt and quench on a learned NEP in LAMMPS, and an anneal on PET-MAD-S 1.6, 6 runs (97 to 104 atoms): 730 to 1,143 s each on 4 vCPUs (AMD EPYC, Intel Xeon).", "r²SCAN+rVV10 relaxation in VASP, 6 runs (97 to 104 atoms): 579 to 2,562 s each on 16 vCPUs (AMD EPYC, Intel Xeon).", "r²SCAN response to a field in VASP, with no result: 133 s on 16 vCPUs (AMD EPYC).", "r²SCAN+rVV10 elastic constants in VASP, 6 runs (97 to 104 atoms): 754 to 1,351 s each on 16 vCPUs (AMD EPYC, Intel Xeon).", "HSE06 levels in VASP, 4 runs (97 to 104 atoms): 149 to 448 s each on 16 vCPUs (AMD EPYC, Intel Xeon).", "r²SCAN optical spectrum in VASP, 4 runs (97 to 104 atoms): 390 to 677 s each on 16 vCPUs (AMD EPYC, Intel Xeon).", "r²SCAN response to a field in VASP, 3 runs (97 to 103 atoms): 2,154 to 2,893 s each on 16 vCPUs (AMD EPYC).", "r²SCAN+rVV10 force constants in VASP, 2 runs (97 to 103 atoms): 722 to 818 s each on 16 vCPUs (AMD EPYC)."]}